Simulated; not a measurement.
{"formula": "PdGeSeS2", "space_group": "C2/m", "property": "point defect", "of": {"defect": "Gd on Pd's site"}, "method": {"name": "HSE06 supercell at one k-point, with the atoms held where r²SCAN+rVV10 left them after a search in PBEsol, and corrected for its size, with the 4f electrons of Gd held in the core, as many as Gd³⁺ has", "program": "VASP 6.6.1, with our DFT code for the band gap and the permittivities, and pydefect 0.10.1 for the correction", "known_error": "This sort of defect wasn't checked systematically, but donors' levels deeper than 0.1 eV were 0.3 eV from measured ones on average, and anion vacancies' 0.5 eV; any level at which the 4f shell of Gd gains or loses an electron is missing, and so is any charge that needs one."}, "notes": ["Charges from +1 to −1 were calculated, in a supercell of 50 atoms whose images lie 10.1 Å apart. There, at one mean-value k-point, away from Γ, VASP relaxed twelve defect structures with PBEsol, and then, with r²SCAN+rVV10, the best at each charge that the defect held. A relaxation stops, often at its first step in the second functional, once it is predicted to gain under 4 meV more in the first or 8 meV in the second, and that gain is counted. One that runs out of steps may have up to 50 meV left. The size correction (after Kumagai and Oba) uses a static permittivity of 6.4 to 11.7 by axis.", "The 4f electrons of Gd are held in the core, so any band edge, level or trapping that they would bring is left out.", "Only the nearest neighbours are listed, so longer bonds may be left out.", "The remaining notes are on the crystal's structure and ground state.", "The gap in r²SCAN+rVV10 is typically 20 to 30% too narrow, by our tests."], "structure": {"cell": {"a": 14.324, "b": 3.502, "c": 9.364, "beta": 107.33}, "sites": [["Pd", "4i", 0.1174, 0, 0.4823], ["Ge", "4i", 0.4152, 0, 0.1904], ["Se", "4i", 0.4118, 0, 0.7071], ["S", "4i", 0.1294, 0, 0.9646], ["S", "4i", 0.3251, 0, 0.3476]], "relaxed_in": "r²SCAN+rVV10", "starting_structure": "a calculated one from the Open Quantum Materials Database"}, "values": {"host_band_gap_eV": 2.04, "stable_charges": [1, 0], "transition_levels": [{"charges": "+1/0", "above_valence_band_eV": 1.61, "below_conduction_band_eV": 0.43}]}, "ground_state": {"method": "r²SCAN+rVV10", "program": "our DFT code", "energy_above_hull_meV_per_atom": 2, "magnetic_order": "none"}, "notes_on_the_results": {"notes": ["VASP then ran HSE06 on four of the defect's structures and on the perfect cell, with the atoms held. Those are the states that were stable in r²SCAN or might become so, and the hybrid hasn't tested any other charge. The valence-band top is the perfect cell's highest level, moved by r²SCAN's step from its k-point to the true top, and the gap of 2.0 eV is HSE06's by our DFT code.", "As the Fermi level rises through the gap, the defect's charge goes from +1 to 0. (+1/0) lies 1.61 eV above the valence-band top and 0.43 eV below the conduction-band bottom. No negative state was found to be stable in the gap (though the crossing (0/−1) lies only 0.04 eV inside the conduction band).", "Counting from the valence-band top, the study from r²SCAN+rVV10's energies, in the same gap, has (+1/0) at 1.64 eV; (0/−1) at 1.91 eV.", "At a charge of +1, it has 3 S at 2.66 to 2.78 Å, 3 Se at 2.77 to 3.28 Å and 1 Pd at 3.22 Å, where Pd had 2 S at 2.34 Å and 2 Se at 2.44 Å, and lies 1.1 Å off the site. At a charge of 0, with one unpaired electron and 55% of the atoms' spin on one Pd, it has 4 S at 2.69 to 3.24 Å, 1 Pd at 2.74 Å and 2 Se at 2.85 Å, where Pd had 2 S at 2.34 Å and 2 Se at 2.44 Å, and lies 1.1 Å off the site."]}, "run_times": {"this_property": ["Our DFT code, r²SCAN single point, 2 runs (10 atoms): 11 s (60 k-points) and 23 s (225 k-points) on 4 vCPUs (AMD EPYC).", "Our DFT code, r²SCAN single point with band energies (10 atoms, 60 k-points, bands at 104 k-points): 9 s on 16 vCPUs (AMD EPYC).", "Our DFT code, r²SCAN single point with band energies, 2 runs (10 atoms, 60 k-points): 13 s (bands at 26 k-points) and 16 s (bands at 32 k-points) on 4 vCPUs (AMD EPYC).", "Our DFT code, HSE06 single point with band energies (10 atoms, 60 k-points, bands at 5 k-points): 2.2 min on 16 vCPUs (Intel Xeon).", "Our DFT code, r²SCAN single point with band energies (10 atoms, 96 k-points, bands at 4 k-points): 10 s on 4 vCPUs (Intel Xeon).", "Our DFT code, r²SCAN DFPT Γ-point phonons, permittivity and Born charges with their ground state (10 atoms, 60 k-points, further k-points of its own for the field's response): 56 s on 16 vCPUs (Intel Xeon).", "pydefect, finite-size charge corrections, 15 runs: 2 to 3 s each on 4 vCPUs (Intel Xeon), summing to 34 s.", "Its runs, timed or not, include those on the perfect crystal, and the semilocal search for the defect's structures."]}}